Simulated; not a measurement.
{"formula": "FeCo", "space_group": "C2/m", "property": "relaxed structure and formation energy", "method": {"name": "r²SCAN", "program": "dft", "known_error": "On magnetic metals in our tests, it missed measured formation enthalpies by 0.08 eV per atom and volumes by 2% on average. Its competing phases and elements may have used any of our builds. Put on one zero, their energies agreed within 0.13 meV per atom in nine of ten, but about one magnetic run in fifty ended in another state."}, "notes": ["A learned potential took the relaxation's first steps, and DFT finished it. No distortion of lower symmetry was looked for, except any that an order of spins or orbitals brings, so the crystal may be unstable against one.", "The hull is built from a list of measured and predicted phases of these elements, in the same method. Most of those were relaxed by a learned potential and then loosely by DFT, which in a few left the potential's cell as it was.", "In our tests the cohesive energies of 22 transition metals missed by 0.4 eV per atom on average, and a compound carries its elements' errors in proportion.", "The states at the Fermi level are averaged over about 0.1 eV.", "A label such as Fe1 counts that element's sites, in the structure's order.", "The formation energy is relative to ferromagnetic bcc Fe and ferromagnetic fcc Co (lower in r²SCAN than its usual form).", "r²SCAN puts the magnetic metals Cr, Fe and Co too low in energy beside many of their compounds, so one that has been made can seem unstable, most of all where that element is among its competing phases. In our tests, the formation energies of CoSb, Co₂P, Zr₂Co, HfCo₂, FeGe, FeSi and Cr₃Si lay about 0.1 to 0.2 eV per atom above measured ones, but those of Pt's alloys with Cr or Fe (CrPt₃, FePt, FePt₃ and Fe₃Pt) lay about as far below.", "r²SCAN can give a metal moments that are too large, or that the real one lacks, and can choose the wrong order."], "structure": {"cell": {"a": 8.501, "b": 4.003, "c": 4.899, "beta": 125.07}, "sites": [["Fe", "2a", 0, 0, 0], ["Fe", "4i", 0.3373, 0, 0.1717], ["Co", "2c", 0, 0, 0.5], ["Co", "4i", 0.333, 0, 0.6674]], "relaxed_in": "r²SCAN", "before_relaxation": {"source": "a calculated one from the Alexandria database", "space_group": "C2/m", "cell": {"a": 8.528, "b": 4.01, "c": 4.9, "beta": 124.99}, "sites": [["Fe", "2a", 0, 0, 0], ["Fe", "4i", 0.3336, 0, 0.1697], ["Co", "2c", 0, 0, 0.5], ["Co", "4i", 0.3364, 0, 0.6711]]}}, "values": {"formation_energy_eV_per_atom": -0.147, "energy_above_hull_meV_per_atom": 71, "cohesive_energy_eV_per_atom": 4.84, "band_gap_eV": 0.0, "states_at_fermi_level_per_eV_per_atom": 0.49, "unenhanced_sommerfeld_coefficient_mJ_per_K2_per_mol_of_atoms": 1.16, "density_g_per_cm3": 8.38, "volume_Å3_per_atom": 11.37, "magnetic_order": "ferromagnetic", "kind_of_order_is_decided_in_this_method": true, "net_moment_μB_per_formula_unit": 4.68, "dimensions_of_bonding": 3, "is_polar": false, "nearest_neighbours_Å": {"Fe–Co": 2.44}, "neighbours": {"Fe1": "8 Co (6 at 2.45 and 2 at 2.84 Å) and 6 Fe (2 at 2.48 and 4 at 2.82 Å)", "Fe2": "8 Co (5 at 2.44 to 2.45 and 3 at 2.83 to 2.86 Å) and 6 Fe (3 at 2.48, 1 at 2.79 and 2 at 2.82 Å)", "Co1": "8 Fe (4 at 2.44, 2 at 2.45 and 2 at 2.86 Å) and 6 Co (2 at 2.45 and 4 at 2.83 Å)", "Co2": "8 Fe (5 at 2.44 to 2.45 and 3 at 2.83 to 2.84 Å) and 6 Co (3 at 2.45 to 2.46 and 3 at 2.83 to 2.84 Å)"}, "lowest_mixture_of_other_formulas": [{"formula": "Fe9Co7", "space_group": "Pm-3m", "share_of_atoms": 0.533, "formation_energy_eV_per_atom": -0.205, "structure_is_from": "the Materials Project"}, {"formula": "Fe3Co4", "space_group": "I4/mmm", "share_of_atoms": 0.467, "formation_energy_eV_per_atom": -0.189, "structure_is_from": "Alexandria"}], "energy_above_that_mixture_meV_per_atom": 50}, "measured": ["Measured on FeCo (phase not stated): band gap 0 eV (metallic, no gap).", "Measured on FeCo (phase not stated): density 8.3 g/cm³ (Permendur, nominal 50% Co).", "Measured on FeCo (phase not stated): density 8031 kg/m³.", "Measured on FeCo (phase not stated): density 8.031 g/cm³.", "Measured on CoFe (Pm-3m): saturation moment per atom 2.5 μB (0 K).", "Measured on FeCo (Pm-3m): saturation moment per atom 2.4 μB (nearly complete atomic order).", "Measured on Fe0.5Co0.5 (Pm-3m): saturation moment per atom 2.42 μB (magnetization).", "Measured on FeCo (Pm-3m): volume 11.66 Å³/atom (diffraction)."], "notes_on_the_results": {"notes": ["The crystal lies 71 meV per atom above another structure of this formula, a measured one (COD 9004229) in space group Pm-3m. That structure has a formation energy of −0.219 eV per atom and 11.4 Å³ per atom, and is listed with 2 atoms in its primitive cell. On its own mesh of k-points, that structure's gap is zero in r²SCAN."]}, "run_times": {"relaxation_and_ground_state": ["The learned potential PET-OMat, first guess at the structure, which DFT may not use (6 atoms): 13 s on 4 vCPUs (Intel Xeon).", "r²SCAN single point, 12 runs (6 atoms): from 14 s (480 k-points, light settings) to 67 s (480 k-points, spin-polarised, light settings) on 4 vCPUs (Intel Xeon), summing to 7.2 min.", "r²SCAN single point, 21 runs (spin-polarised): from 8 s (12 atoms, 240 k-points, light settings) to 43 s (12 atoms, 675 k-points) on 16 vCPUs (Intel Xeon), summing to 6.8 min.", "r²SCAN relaxation, 6 runs (spin-polarised): from 16 s (6 atoms, 1,280 k-points, 4 steps) to 96 s (12 atoms, 320 k-points, 9 steps) on 16 vCPUs, summing to 4.2 min.", "r²SCAN single point with band energies, 2 runs (6 atoms, 1,280 k-points, bands at 426 k-points, spin-polarised): 24 to 27 s each on 16 vCPUs (Intel Xeon).", "Together these used 3.7 vCPU-hours."]}}